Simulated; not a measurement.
{"formula": "Ce4N2Te3", "space_group": "C2/m", "property": "magnetic ground state among collinear orders", "method": {"name": "r²SCAN+rVV10", "program": "dft", "known_error": "On compounds of Ce, Yb and the actinides in our tests, it told rightly whether a magnet has a net moment or is an antiferromagnet in 29 of 41, and gave moments to 30 of 43 that have no magnetic order. Its competing phases and elements may have used any of our builds. Put on one zero, their energies agreed within 0.13 meV per atom in nine of ten, but about one magnetic run in fifty ended in another state."}, "notes": ["The moments are spins alone, and a site's is that within a sphere whose radius is about 0.4 of its atom's shortest bond.", "A label such as Ce1 counts that element's sites, in the structure's order.", "The values with spin–orbit coupling rest on a further run, with no atom moved and the spins started along c. All the others leave it out. A small change in Ce's spin doesn't show that the coupling matters little.", "r²SCAN leaves the 4f electron of trivalent Ce at the Fermi level, which can make an insulator a metal. A partly filled 4f shell has several states in r²SCAN, and a calculation can end in one that is up to 0.1 eV per atom above the lowest.", "r²SCAN+rVV10 can give a metal moments that are too large, or that the real one lacks, and can choose the wrong order.", "The moment on Ce is the spin alone, without the orbital moment, which opposes the spin and is usually larger."], "caution": "Some of these results are doubtful; see the notes after them.", "structure": {"cell": {"a": 14.202, "b": 4.21, "c": 9.509, "beta": 120.79}, "sites": [["Ce", "4i", 0.1272, 0, 0.4184], ["Ce", "4i", 0.3114, 0, 0.868], ["N", "4i", 0.3064, 0, 0.6344], ["Te", "2a", 0, 0, 0], ["Te", "4i", 0.3855, 0, 0.279]], "relaxed_in": "r²SCAN+rVV10", "starting_structure": "a calculated one from the Alexandria database"}, "values": {"magnetic_order": "antiferromagnetic", "kind_of_order_is_decided_in_this_method": true, "net_moment_μB_per_formula_unit": 0.0, "site_moments_μB": {"Ce1": [0.85, -0.85], "Ce2": [0.88, -0.88], "N": [0.04, -0.04]}, "with_spin_orbit": {"sizes_of_spin_moments_μB": {"Ce": 0.85}}, "without_it_on_the_same_k_points": {"sizes_of_spin_moments_μB": {"Ce": 0.86}}, "list_of_orders": [{"order": "spins opposed in none of the Ce1–Ce1 pairs at 3.68 Å, none of the Ce2–Ce2 pairs at 4.21 Å, all at 4.23 Å, none of the Ce1–Ce1 pairs at 4.55 Å, all of the Ce2–Ce2 pairs at 6.23 Å, all of the Ce1–Ce2 pairs at 6.66 Å and none at 6.82 Å", "energy_meV_per_magnetic_atom": -22}, {"order": "the ground state's order (spins opposed in none of the Ce1–Ce1 pairs at 3.68 Å, none of the Ce2–Ce2 pairs at 4.21 Å, all at 4.23 Å, all of the Ce1–Ce1 pairs at 4.55 Å, none of the Ce2–Ce2 pairs at 6.23 Å, all of the Ce1–Ce2 pairs at 6.66 Å and all at 6.82 Å)", "energy_meV_per_magnetic_atom": -21}, {"order": "spins opposed in half of the Ce1–Ce1 pairs at 3.68 Å, all of the Ce2–Ce2 pairs at 4.21 Å, half at 4.23 Å, none of the Ce1–Ce1 pairs at 4.55 Å, all of the Ce2–Ce2 pairs at 6.23 Å, half of the Ce1–Ce2 pairs at 6.66 Å and all at 6.82 Å", "energy_meV_per_magnetic_atom": -20}, {"order": "parallel spins", "energy_meV_per_magnetic_atom": 0}, {"order": "spins opposed in all of the Ce1–Ce1 pairs at 3.68 Å, none of the Ce2–Ce2 pairs at 4.21 Å, all at 4.23 Å, all of the Ce1–Ce1 pairs at 4.55 Å, all of the Ce2–Ce2 pairs at 6.23 Å, all of the Ce1–Ce2 pairs at 6.66 Å and all at 6.82 Å", "energy_meV_per_magnetic_atom": 1.5}]}, "ground_state": {"method": "r²SCAN+rVV10", "program": "dft", "energy_above_hull_meV_per_atom": 21}, "notes_on_the_results": {"notes": ["By their coarse meshes of k-points, the list's energies can be several meV off.", "The crystal lies 21 meV per atom above another structure of this formula, one from the Materials Project in space group Pnma.", "Spins are parallel out to 4.21 Å, and opposed in all of the Ce2–Ce2 pairs at 4.27 Å and in all of the Ce1–Ce1 pairs at 4.61 Å. The pairs that Te bridges at over 140° are Ce–Te–Ce at 6.24 Å (180°) and 6.85 Å (180°), all parallel; and Ce–Te–Ce at 6.72 Å (141°) and 6.82 Å (172°), all opposed.", "This is the lowest state found from 27 collinear starts. The list's distances and energies, per Ce, are from rougher runs with fewer k-points, on the structure relaxed from parallel spins. With the two compared states relaxed and with the full k-points, this state lies 21 meV per Ce below parallel spins. The order that is lowest in the list has no final run to set against this one, so the pattern of the opposed spins is in doubt. The list leaves out further states, from −19.2 up."]}}